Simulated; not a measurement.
{"formula": "Ti2Pd2In", "space_group": "P4_2/mnm", "property": "optical response and colour of a metal", "method": {"name": "r²SCAN", "program": "dft", "known_error": "In our tests on 21 metals, its reflectance near 633 nm missed the measured one by 4 percentage points in the median, but by 19 to 28 in copper, TiN and AuAl₂, and in an earlier test by 38 in VN."}, "notes": ["The spectrum is that of independent particles, without local fields or spin–orbit coupling. The free electrons' damping isn't calculated, but taken as 0.1 eV. The transitions between bands are smeared by 0.1 eV, and their lifetimes, which would smooth peaks and dips, are left out.", "A reflectance is a flat surface's at normal incidence, and the colour is that of its mirror reflection in daylight. They and ε are means over polarisations. The film is free-standing and has that mean ε, and the sunlight is AM1.5G. The sphere is far smaller than the wavelength, and a value for a range is a mean over photon energy.", "The lowest plasmon is taken as the first energy at which ε₁ rises through zero with an ε₂ under 2, or under 5 if that zero is sharp. The strongest peak of energy loss can lie far higher. Over 8 eV ε₁ often grazes zero, so the plasmon can be many eV wide, and another zero could have counted. Its energy hasn't been tested against measurement."], "caution": "The crystal's structure or ground state is in some doubt; see the notes after the results.", "values": {"unscreened_plasma_energy_of_free_electrons_eV": 2.88, "least_unscreened_plasma_energy_over_polarisations_eV": 2.13, "polarisation_of_plasmon_and_onset": "along c", "lowest_plasmon_eV": 11.27, "interband_onset_eV": null, "reflectance_percent": {"450 nm": 53, "550 nm": 60, "633 nm": 61, "650 nm": 61}, "permittivity_at_633_nm": {"ε1": -3.9, "ε2": 26}, "interband_ε2": {"0.5 eV": 51, "0.75 eV": 46, "1 eV": 40, "1.25 eV": 43, "1.5 eV": 40, "2 eV": 25, "3 eV": 12, "5 eV": 11}, "plasmonic_quality_−ε1/ε2_at_633_nm": 0.15, "colour_CIELAB": {"L*": 82, "a*": -2, "b*": 6, "C*": 7}, "sunlight_absorbed_by_an_opaque_piece_percent": 40, "daylight_through_a_10_nm_film_percent": 20, "width_of_hyperbolic_range_eV": 0.0, "absorption_of_a_small_sphere_in_water_um2_per_um3": {"400 to 700 nm": 16, "700 to 1350 nm": 3.7}, "mean_interband_ε2_from_800_to_2500_nm": 44}, "structure": {"cell": {"a": 7.245, "c": 6.453}, "sites": [["Ti", "4f", 0.1496, 0.1496, 0], ["Ti", "4g", 0.3162, 0.6838, 0], ["Pd", "8j", 0.3688, 0.3688, 0.2191], ["In", "4d", 0, 0.5, 0.25]], "relaxed_in": "r²SCAN", "starting_structure": "a guess, made by putting other elements into another crystal's structure, and relaxing or resizing it with learned potentials"}, "ground_state": {"method": "r²SCAN", "program": "dft", "energy_above_hull_meV_per_atom": 0, "magnetic_order": "none"}, "notes_on_the_results": {"notes": ["The free electrons' plasma energy is 2.88 eV (2.1 across c and 4.0 along c). The plasmon is given for light polarised along c, where the crystal conducts best. That polarisation's ε₁ first rises through zero at 1.08 eV, but with an ε₂ of 30 that is too damped to count as a plasmon. The lowest zero that is sharp, or has little loss, is the plasmon at 11.27 eV.", "For light polarised along c, the ε₂ of the transitions between bands is already over 1 at 0.3 eV, the lowest energy that is looked at, so no onset is given. A clear window, in which it stays under 1 just above the plasmon, is looked for only where the plasmon lies under 5 eV.", "At 633 nm, by axis, ε is −6.8 + 27i across c and 2.1 + 24i along c. Depending on the polarisation, it reflects 63% across c and 55% along c, a contrast of 8 points.", "The absorption of a small sphere of it in water has no strong, clear peak between 0.5 and 5 eV, but rises to 52 μm² per μm³ by 5 eV. The sphere's plasmon needs ε₁ near −3.5 and a small ε₂.", "From 0.3 eV, the lowest energy that is looked at, to 1.07 eV, ε₁ is negative for one polarisation and positive for another, and that is the widest of several such stretches. But to count as hyperbolic it has to be larger in size than ε₂ in both, and no such range is 0.05 eV wide. Within that stretch it comes nearest at 0.51 eV, where ε is 30 + 52i across c and −50 + 67i along c.", "The remaining notes are on the crystal's structure and ground state.", "Learned potentials relaxed some other structures of this formula and put them higher, and DFT didn't calculate them, so one may still be lower."]}, "run_times": {"this_property": ["r²SCAN single point with independent-particle optics (20 atoms, 180 k-points, 45-point k-mesh for the optics, 328 bands, k·p interpolation between the k-points): 4.7 min on 4 vCPUs (Intel Xeon)."]}}